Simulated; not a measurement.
{"formula": "CrFeAl", "space_group": "I4mm", "property": "optical response and colour of a metal", "method": {"name": "r²SCAN", "program": "dft", "known_error": "In our tests on 21 metals, its reflectance near 633 nm missed the measured one by 4 percentage points in the median, but by 19 to 28 in copper, TiN and AuAl₂, and in an earlier test by 38 in VN."}, "notes": ["The spectrum is that of independent particles, without local fields or spin–orbit coupling. The free electrons' damping isn't calculated, but taken as 0.1 eV. The transitions between bands are smeared by 0.1 eV, and their lifetimes, which would smooth peaks and dips, are left out.", "A reflectance is a flat surface's at normal incidence, and the colour is that of its mirror reflection in daylight. They and ε are means over polarisations. The film is free-standing and has that mean ε, and the sunlight is AM1.5G. The sphere is far smaller than the wavelength, and a value for a range is a mean over photon energy. The dip is the lowest clear local minimum from 390 to 750 nm, and its place is only rough.", "These are the figures of the magnetic order that is given, and can change much with that order. The plasma energy and colour can be far off if the moments are false. Its magnetic order, with its orbitals, has less symmetry than the structure, and so adds to any difference between polarisations. Domains, or warmth, would average that part out.", "The lowest plasmon is taken as the first energy at which ε₁ rises through zero with an ε₂ under 2, or under 5 if that zero is sharp. The strongest peak of energy loss can lie far higher. Over 8 eV ε₁ often grazes zero, so the plasmon can be many eV wide, and another zero could have counted. Its energy hasn't been tested against measurement.", "The remaining notes are on the crystal's structure and ground state.", "r²SCAN puts the magnetic metals Cr, Fe and Co too low in energy beside many of their compounds, so one that has been made can seem unstable, most of all where that element is among its competing phases.", "r²SCAN can give a metal moments that are too large, or that the real one lacks, and can choose the wrong order."], "caution": "The crystal's structure or ground state is in some doubt; see the notes after the results.", "values": {"unscreened_plasma_energy_of_free_electrons_eV": 3.26, "polarisation_of_plasmon_and_onset": "across c", "lowest_plasmon_eV": 17.72, "interband_onset_eV": null, "reflectance_percent": {"450 nm": 53, "550 nm": 56, "633 nm": 54, "650 nm": 53}, "permittivity_at_633_nm": {"ε1": 9.3, "ε2": 26}, "dip_in_reflectance": {"wavelength_nm": 720, "reflectance_percent": 51}, "interband_ε2": {"0.5 eV": 28, "0.75 eV": 25, "1 eV": 25, "1.25 eV": 26, "1.5 eV": 24, "2 eV": 26, "3 eV": 16, "5 eV": 9.3}, "colour_CIELAB": {"L*": 79, "a*": -1, "b*": 3, "C*": 3}, "sunlight_absorbed_by_an_opaque_piece_percent": 46, "daylight_through_a_10_nm_film_percent": 18, "width_of_hyperbolic_range_eV": null, "absorption_of_a_small_sphere_in_water_um2_per_um3": {"400 to 700 nm": 12, "700 to 1350 nm": 4.3}, "mean_interband_ε2_from_800_to_2500_nm": 25}, "structure": {"cell": {"a": 2.891, "c": 9.066}, "sites": [["Cr", "2a", 0, 0, 0], ["Fe", "2a", 0, 0, 0.3431], ["Al", "2a", 0, 0, 0.6851]], "relaxed_in": "r²SCAN", "starting_structure": "a calculated one from the Alexandria database"}, "ground_state": {"method": "r²SCAN", "program": "dft", "energy_above_hull_meV_per_atom": 185, "magnetic_order": "antiferromagnetic"}, "notes_on_the_results": {"notes": ["The free electrons' plasma energy is 3.26 eV (3.5 across c and 2.7 along c). The plasmon is given for light polarised across c, where the crystal conducts best. That polarisation's ε₁ first rises through zero at 0.63 eV, but with an ε₂ of 27 that is too damped to count as a plasmon. The lowest zero that is sharp, or has little loss, is the plasmon at 17.72 eV.", "Up to 8 eV, the mean ε₂ of the transitions between bands has a local peak of 8.1 at 7.1 eV. For light polarised across c, the ε₂ of the transitions between bands is already over 1 at 0.3 eV, the lowest energy that is looked at, so no onset is given. A clear window, in which it stays under 1 just above the plasmon, is looked for only where the plasmon lies under 5 eV.", "At 633 nm, depending on the polarisation, the reflectance runs from 50 to 57%, a contrast of 6 points by the unrounded values.", "The absorption of a small sphere of it in water has no strong, clear peak between 0.5 and 5 eV, but rises to 55 μm² per μm³ by 5 eV. The sphere's plasmon needs ε₁ near −3.5 and a small ε₂.", "From 2.65 eV to 4.08 eV, ε₁ is negative for one polarisation and positive for another, and that is the widest of several such stretches. But to count as hyperbolic it has to be larger in size than ε₂ in both, and no such range is 0.05 eV wide. Within that stretch it comes nearest at 3.20 eV, where ε is −2.1 + 15i across c and 3.3 + 16i along c.", "The order of its spins splits polarisations that the structure makes alike, so its contrast between polarisations and any hyperbolic range may owe something to that order, and aren't given as values.", "The remaining notes are on the crystal's structure and ground state.", "In its magnetic order, a distortion strains the crystal by up to 0.3%, which is averaged out in the structure that is given."]}, "run_times": {"this_property": ["r²SCAN single point with independent-particle optics (6 atoms, 3,200 k-points, 800-point k-mesh for the optics, 79 bands, k·p interpolation between the k-points, spin-polarised): 1.8 min on 16 vCPUs (AMD EPYC)."]}}